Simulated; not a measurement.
{"formula": "BaCu8Mg2V6O26", "space_group": "Pm", "property": "orbital make-up of the electronic states", "method": {"name": "r²SCAN+U (U = 3 eV on Cu and 1 eV on V), with Löwdin's projections of the states", "program": "our DFT code", "known_error": "In our tests on eleven compounds of Cr to Ni, VASP's U, which acts on other orbitals than our DFT code's, gave the d states 1 to 9 points more of the valence edge, in one made the lowest empty state another band's, and moved the d states' centre up by up to 0.4 eV and the anion's p down by up to 0.6 in the five where those were compared, while another choice of orbitals often changes a share by 10 to 60% of itself."}, "notes": ["Our DFT code projects the states on free atoms' orbitals, made orthogonal by Löwdin's method, and our own script averages over energy, so counts and shares are approximate.", "A shell's centre is the mean energy of the middle 80% of its filled states, over all its element's atoms, and its marks are the means around their 10% and 90% points. Its count includes its share of the bonds, so a formally empty shell has one too.", "What a shell has below the lowest energy that is counted, as in the 2s bands of N, O and F, is left out, so its count can be short.", "Energies are from the valence-band top, and states are counted down to −12 eV, or −17 for Ba 5p. A shell may have gaps between its marks, so its centre is a mean and needn't be a level. Weight in a distant band can pull a mark far out, and the centre too.", "The U lowers the filled states of the shell that it acts on and raises the empty ones, so these figures depend on its size.", "The shares of the highest filled and the lowest empty state are means over any states that are degenerate with them. Those within 0.3 eV can differ, since a flatter band nearby can outweigh that state.", "The rest of the states lies in shells that aren't named, such as most elements' outer s, or in no orbital, as between the atoms. Most metals' empty p shells aren't projected on, so their neighbours' counts and shares take in part of that weight.", "The empty d shell of Ba is projected on for the shares, and not for the counts.", "The d shell of Ba is wide enough to take in part of the neighbours' states, so its weight in the filled states can be too high.", "These states are calculated without spin–orbit coupling, which would split Ba 5p.", "The remaining notes are on the crystal's structure and ground state.", "In our tests on ten oxides and oxychlorides of divalent Cu, the gap in r²SCAN with a U missed measured ones by 0.4 eV on average, and was from 1.0 too narrow to 0.4 too wide.", "r²SCAN+U can choose the wrong magnetic order, or give one to a crystal that really has none."], "caution": "The crystal's structure or ground state is in some doubt; see the notes after the results.", "values": {"filled_shells": {"Ba 5p": {"electrons_per_atom": 5.9, "centre_eV": -10.72, "lower_mark_eV": -10.8, "upper_mark_eV": -9.9}, "Cu 3d": {"electrons_per_atom": 9.2, "centre_eV": -3.53, "lower_mark_eV": -5.7, "upper_mark_eV": -1.4}, "V 3d": {"electrons_per_atom": 2.9, "centre_eV": -3.69, "lower_mark_eV": -5.3, "upper_mark_eV": -1.9}, "O 2p": {"electrons_per_atom": 5.0, "centre_eV": -2.96, "lower_mark_eV": -5.3, "upper_mark_eV": -0.9}}, "shares_within_0.3_eV_of_the_valence_band_top_percent": {"O 2p": 72, "Cu 3d": 23, "V 3d": 2, "the rest": 3}, "shares_within_0.3_eV_of_the_conduction_band_bottom_percent": {"Cu 3d": 59, "O 2p": 21, "V 3d": 14, "the rest": 6}, "shares_of_the_highest_filled_state_percent": {"O 2p": 74, "Cu 3d": 22, "V 3d": 1, "the rest": 2}, "shares_of_the_lowest_empty_state_percent": {"Cu 3d": 60, "O 2p": 18, "V 3d": 16, "the rest": 6}}, "structure": {"cell": {"a": 8.326, "b": 5.989, "c": 10.737, "beta": 98.27}, "sites": [["Ba", "1a", -0.0029, 0, -0.0008], ["Cu", "1a", 0.0947, 0, 0.6921], ["Cu", "1a", 0.343, 0, 0.5286], ["Cu", "1b", 0.6319, 0.5, 0.6461], ["Cu", "1b", 0.8787, 0.5, 0.4734], ["Cu", "2c", 0.3797, 0.2477, 0.8203], ["Cu", "2c", 0.5933, 0.2532, 0.3554], ["Mg", "1a", 0.2946, 0, 0.2393], ["Mg", "1b", 0.6806, 0.5, 0.9526], ["V", "1a", 0.6096, 0, 0.0834], ["V", "1a", 0.6677, 0, 0.7131], ["V", "1a", 0.9584, 0, 0.3751], ["V", "1b", 0.0138, 0.5, 0.7982], ["V", "1b", 0.3037, 0.5, 0.4624], ["V", "1b", 0.35, 0.5, 0.0919], ["O", "1a", 0.057, 0, 0.2503], ["O", "1a", 0.1046, 0, 0.5099], ["O", "1a", 0.329, 0, 0.707], ["O", "1a", 0.4475, 0, 0.972], ["O", "1a", 0.5424, 0, 0.242], ["O", "1a", 0.578, 0, 0.5601], ["O", "1a", 0.8691, 0, 0.7166], ["O", "1b", 0.1074, 0.5, 0.4704], ["O", "1b", 0.398, 0.5, 0.6156], ["O", "1b", 0.4278, 0.5, 0.935], ["O", "1b", 0.5139, 0.5, 0.2006], ["O", "1b", 0.645, 0.5, 0.4679], ["O", "1b", 0.8717, 0.5, 0.6637], ["O", "1b", 0.9128, 0.5, 0.9208], ["O", "2c", 0.1378, 0.2665, 0.8134], ["O", "2c", 0.245, 0.2638, 0.1111], ["O", "2c", 0.3557, 0.2498, 0.3886], ["O", "2c", 0.6173, 0.2482, 0.7878], ["O", "2c", 0.7249, 0.2223, 0.0595], ["O", "2c", 0.8308, 0.2248, 0.3683]], "relaxed_in": "r²SCAN+U (U = 3 eV on Cu and 1 eV on V)", "starting_structure": "a calculated one from the Materials Project"}, "ground_state": {"method": "r²SCAN+U", "program": "our DFT code", "energy_above_hull_meV_per_atom": 14, "magnetic_order": "ferrimagnetic"}, "notes_on_the_results": {"notes": ["The highest energy at which Ba 5p holds most of the states is −10.62 eV, and the next band begins 3.85 eV above that.", "The remaining notes are on the crystal's structure and ground state.", "Its opposed Cu moments are equal, as in an antiferromagnet, and it counts as ferrimagnetic only because no symmetry relates their sites.", "The electrons with a U may settle in several states, and this is the lowest that a search found in this cell."]}, "run_times": {"this_property": ["Our DFT code, r²SCAN+U single point with density of states, 2 runs (43 atoms, 45 k-points, 420-point k-mesh for the density of states, spin-polarised): 8.8 to 21 min each on 16 vCPUs.", "Of these, the runs added for the analysis of the shells (methods run: r²SCAN+U) used 2.3 vCPU-hours.", "Of these, the runs added for the analysis of the band edges (methods run: r²SCAN+U) used 5.5 vCPU-hours.", "A calculation may also rest on runs that weren't added for it."]}}